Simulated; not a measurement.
{"formula": "NdSF", "space_group": "P4/nmm", "property": "point defect", "of": {"defect": "interstitial Nd"}, "method": {"name": "DD-RSH-CAM supercell at one k-point, with the atoms held where r²SCAN left them after a search in PBEsol, and corrected for its size, with the 4f electrons of Nd held in the core, as many as Nd³⁺ has", "program": "VASP 6.6.1, with our DFT code for the band gap and the permittivities, and pydefect 0.10.1 for the correction", "known_error": "This sort of defect wasn't checked systematically, but donors' levels deeper than 0.1 eV were 0.4 eV from measured ones on average, and anion vacancies' 0.2 eV; any level at which the 4f shell of Nd gains or loses an electron is missing, and so is any charge that needs one."}, "notes": ["Charges from +3 to +1 were calculated, in a supercell of 48 atoms whose images lie 10.5 Å apart. There, at one mean-value k-point, away from Γ, VASP relaxed six defect structures with PBEsol, and then, with r²SCAN, the best at each charge that the defect held. A relaxation stops, often at its first step in the second functional, once it is predicted to gain under 4 meV more in the first or 8 meV in the second, and that gain is counted. One that runs out of steps may have up to 50 meV left. The size correction (after Kumagai and Oba) uses a static permittivity of 13.6 to 15.6 by axis.", "VASP then ran DD-RSH-CAM on two of the defect's structures and on the perfect cell, with the atoms held. Those are the states that were stable in r²SCAN or might become so, and the hybrid hasn't tested any other charge. The valence-band top is the perfect cell's highest level, moved by r²SCAN's step from its k-point to the true top, and the gap of 2.6 eV is DD-RSH-CAM's by our DFT code. The 4f electrons of Nd are held in the core, so any band edge, level or trapping that they would bring is left out. DD-RSH-CAM's share of exact exchange falls from 100% at short range to 19% at long range, which is the inverse of the crystal's electronic permittivity, and is half way between at 0.4 Å.", "Each charge's spin was chosen at a k-point that splits degenerate levels, and in PBEsol unless another came close there, so a higher one may be the true one. Only its likeliest places were calculated, so a lower one may have been missed. Only the nearest neighbours are listed, so longer bonds may be left out.", "In our tests on seven alkali halides, DD-RSH-CAM's gap was within 0.45 eV of the measured one in five, and 0.8 and 1.3 eV too wide in the two fluorides. So this gap may be too wide, and levels may lie nearer one edge or both than is given.", "The remaining notes are on the crystal's structure and ground state.", "Nd is calculated as trivalent, with its 4f electrons held in the core, so their moment and levels are left out. Its PAW file is pslibrary's, regenerated with an added f projector that was set by agreement with VASP.", "The gap in r²SCAN is typically 20 to 30% too narrow, by our tests."], "caution": "Some of these results are doubtful; see the notes after them.", "values": {"host_band_gap_eV": 2.64, "stable_charges": null, "transition_levels": [{"charges": "+3/+1", "above_valence_band_eV": null, "below_conduction_band_eV": null}, {"charges": "+1/0", "above_valence_band_eV": null, "below_conduction_band_eV": null}]}, "structure": {"origin_choice": 2, "cell": {"a": 3.946, "c": 6.935}, "sites": [["Nd", "2c", 0.25, 0.25, 0.2281], ["S", "2c", 0.25, 0.25, 0.6487], ["F", "2a", 0.75, 0.25, 0]], "relaxed_in": "r²SCAN", "starting_structure": "a measured one from the Crystallography Open Database"}, "ground_state": {"method": "r²SCAN", "program": "our DFT code", "energy_above_hull_meV_per_atom": 0, "magnetic_order_without_4f_moments": "none"}, "notes_on_the_results": {"notes": ["The study in r²SCAN has these doubts. Whether a charge more negative than +1 is stable isn't known, since that turns on an energy that this method can't give. The hybrid ran only on its structures, so a level beside a charge of 0 isn't settled here either.", "As the Fermi level rises through the gap, the defect's charge seems to go from +3 to +1, then 0. (+3/+1) isn't settled: at a charge of +1, a further electron may well be held like the one before it, but this method can't show by how much. (+1/0) isn't settled: at a charge of +1, a further electron may well be held like the one before it, but this method can't show by how much. It isn't known whether the defect can turn negative.", "Counting from the valence-band top, the study from r²SCAN's energies, in HSE06's gap of 2.2 eV, has (+3/+1) not settled; (+1/0) not settled. Not all of that study's levels are settled.", "At a charge of +3, it has 5 S at 2.42 to 2.75 Å and 1 Nd at 2.79 Å, and one Nd atom has moved 1.2 Å away from it. At a charge of +2, with one unpaired electron and 74% of the atoms' spin on two Nd, it has 5 S at 2.47 to 2.81 Å and 1 Nd at 2.68 Å, and one Nd atom has moved 1.2 Å away from it.", "At a charge of +3, DD-RSH-CAM leaves a force of 0.8 eV/Å, net of any in the perfect cell, on an atom, so that state might gain up to some tenths of an eV by relaxing."]}, "run_times": {"this_property": ["Our DFT code, r²SCAN DFPT permittivity and Born charges with their ground state (6 atoms, 128 k-points, 128-point k-mesh for the field's response in a reduced basis, 1,008-point k-mesh for the sum of the electric susceptibility): 97 s on 4 vCPUs (AMD EPYC).", "Our DFT code, RPA@r²SCAN dielectric matrix at one q-point with its ground state (6 atoms, 4 k-points, 969 empty bands, 150 eV screening cutoff): 4 s on 16 vCPUs (AMD EPYC).", "Our DFT code, DD-RSH-CAM single point (6 atoms, 108 k-points): 30 s on 16 vCPUs (Intel Xeon).", "Our DFT code, DD-RSH-CAM's screened stand-in single point with band energies (6 atoms, 108 k-points, bands at 2 k-points): 18 s on 16 vCPUs (AMD EPYC).", "Our DFT code, r²SCAN single point (6 atoms, 96 k-points): 5 s on 4 vCPUs (Intel Xeon).", "Our DFT code, HSE06 single point with band energies (6 atoms, 108 k-points, bands at 2 k-points): 45 s on 16 vCPUs (Intel Xeon).", "Our DFT code, r²SCAN single point with band energies (6 atoms, 216 k-points, bands at 4 k-points): 6 s on 4 vCPUs (Intel Xeon).", "Our DFT code, r²SCAN DFPT Γ-point phonons, permittivity and Born charges with their ground state (6 atoms, 128 k-points, 128-point k-mesh for the field's response in a reduced basis, 1,008-point k-mesh for the sum of the electric susceptibility): 4.0 min on 4 vCPUs (Intel Xeon).", "pydefect, finite-size charge corrections, 13 runs: 2 to 3 s each on 4 vCPUs (AMD EPYC), summing to 29 s.", "Its runs, timed or not, include those on the perfect crystal, and the semilocal search for the defect's structures."]}}